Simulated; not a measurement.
{"formula": "Mg5ZnIn", "space_group": "P4/mmm", "property": "optical response and colour of a metal", "method": {"name": "r²SCAN", "program": "dft", "known_error": "In our tests on 21 metals, its reflectance near 633 nm missed the measured one by 4 percentage points in the median, but by 19 to 28 in copper, TiN and AuAl₂, and in an earlier test by 38 in VN."}, "notes": ["The spectrum is that of independent particles, without local fields or spin–orbit coupling. The free electrons' damping isn't calculated, but taken as 0.1 eV. The transitions between bands are smeared by 0.1 eV, and their lifetimes, which would smooth peaks and dips, are left out.", "A reflectance is a flat surface's at normal incidence, and the colour is that of its mirror reflection in daylight. They and ε are means over polarisations. The film is free-standing and has that mean ε, and the sunlight is AM1.5G. The sphere is far smaller than the wavelength, and a value for a range is a mean over photon energy.", "The lowest plasmon is taken as the first energy at which ε₁ rises through zero with an ε₂ under 2, or under 5 if that zero is sharp. The strongest peak of energy loss can lie far higher. Over 8 eV ε₁ often grazes zero, so the plasmon can be many eV wide, and another zero could have counted. Its energy hasn't been tested against measurement."], "values": {"unscreened_plasma_energy_of_free_electrons_eV": 7.07, "least_unscreened_plasma_energy_over_polarisations_eV": 6.97, "polarisation_of_plasmon_and_onset": "none, as they are those of the mean ε", "lowest_plasmon_eV": 11.22, "interband_onset_eV": null, "reflectance_percent": {"450 nm": 81, "550 nm": 79, "633 nm": 82, "650 nm": 82}, "permittivity_at_633_nm": {"ε1": -27, "ε2": 18}, "interband_ε2": {"0.5 eV": 95, "0.75 eV": 39, "1 eV": 22, "1.25 eV": 30, "1.5 eV": 41, "2 eV": 17, "3 eV": 6.3, "5 eV": 1.1}, "plasmonic_quality_−ε1/ε2_at_633_nm": 1.5, "colour_CIELAB": {"L*": 92, "a*": 1, "b*": -1, "C*": 1}, "sunlight_absorbed_by_an_opaque_piece_percent": 19, "daylight_through_a_10_nm_film_percent": 19, "width_of_hyperbolic_range_eV": 0.0, "absorption_of_a_small_sphere_in_water_um2_per_um3": {"400 to 700 nm": 8.3, "700 to 1350 nm": 2.6}, "mean_interband_ε2_from_800_to_2500_nm": 40}, "structure": {"cell": {"a": 4.531, "c": 7.553}, "sites": [["Mg", "1a", 0, 0, 0], ["Mg", "4i", 0, 0.5, 0.2919], ["Zn", "1d", 0.5, 0.5, 0.5], ["In", "1c", 0.5, 0.5, 0]], "relaxed_in": "r²SCAN", "starting_structure": "a calculated one from the Alexandria database"}, "ground_state": {"method": "r²SCAN", "program": "dft", "energy_above_hull_meV_per_atom": 67, "magnetic_order": "none"}, "notes_on_the_results": {"notes": ["The free electrons' plasma energy is 7.07 eV (7.0 across c and 7.3 along c). With the transitions between bands, the lowest plasmon lies at 11.22 eV, where the mean ε₁ rises through zero and ε₂, with the free electrons' part, is 0.14.", "Up to 8 eV, the mean ε₂ of the transitions between bands has a local peak of 41 at 1.5 eV. It is already over 1 at 0.3 eV, the lowest energy that is looked at, so no onset is given. A clear window, in which it stays under 1 just above the plasmon, is looked for only where the plasmon lies under 5 eV.", "At 633 nm, depending on the polarisation, it reflects 81% across c and 85% along c, a contrast of 4 points.", "The absorption of a small sphere of it in water has no strong, clear peak between 0.5 and 5 eV, but rises to 231 μm² per μm³ by 5 eV. The sphere's plasmon needs ε₁ near −3.5 and a small ε₂."]}, "run_times": {"this_property": ["r²SCAN single point with independent-particle optics (7 atoms, 384 k-points, 192-point k-mesh for the optics, 86 bands, k·p interpolation between the k-points): 73 s on 4 vCPUs (Intel Xeon)."]}}